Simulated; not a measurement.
{"material": "amorphous Si₈₁Al₁₂Y₇ oxynitride with 66% N", "nominal_atomic_percent": {"Al": 4.93, "N": 38.87, "O": 20.02, "Si": 33.3, "Y": 2.88}, "how_its_cells_were_made": "The learned potential PET-MAD-S 1.6 cooled 6 melts of about 101 atoms (starting temperature 3700 to 4100 K) at 82 to 90 K/ps, with its pressure corrected to DFT's, to 45% of their starting temperature, and then to 300 K in a few ps. VASP, in r²SCAN+rVV10 without spin, then relaxed each glass's atoms and volume at 0 K. Springs kept the hot anions from pairing. So fast a quench leaves more disorder than a real glass has, and the composition may really crystallise or unmix.", "cell": "Number 5 of 6. One cell's values scatter about the glass's.", "atoms_in_the_cell": {"Al": 5, "N": 40, "O": 20, "Si": 34, "Y": 3}, "structure": {"method": "A learned potential's quench, last relaxed in r²SCAN+rVV10 by our DFT code.", "cubic_cell_side_angstrom": 10.669, "positions_angstrom": {"Al": [[7.22, 10.09, 9.95], [10.66, 3.4, 9.36], [4.64, 9.3, 5.68], [10.05, 6.18, 8.15], [7.7, 3.78, 9.18]], "N": [[7.42, 9.16, 6.57], [3.79, 9.42, 7.35], [3.97, 1.07, 9.25], [5.3, 2.73, 6.22], [2.39, 5.58, 5.27], [1.2, 3.04, 5.64], [7.92, 5.66, 8.52], [9.58, 1.89, 4.36], [5.42, 2.76, 1.77], [10.45, 2.9, 0.46], [0.01, 5.33, 9.69], [7.61, 8.69, 3.49], [4.99, 8.26, 1.97], [2.6, 2.75, 0.55], [5.45, 5.27, 7.14], [1.48, 8.35, 6.0], [4.29, 7.5, 5.69], [3.77, 1.77, 3.77], [10.61, 4.61, 4.21], [7.01, 6.57, 5.69], [8.09, 1.54, 1.87], [8.79, 3.73, 2.57], [0.91, 0.41, 0.93], [6.51, 0.98, 10.58], [8.81, 10.4, 8.86], [3.54, 9.6, 4.21], [6.12, 3.04, 8.7], [1.41, 2.39, 8.57], [9.78, 7.94, 7.54], [9.82, 9.88, 5.18], [8.0, 5.96, 3.21], [5.58, 0.18, 5.46], [9.08, 2.75, 8.76], [2.22, 0.58, 6.09], [7.91, 1.26, 6.59], [6.04, 0.02, 8.34], [6.83, 2.4, 4.32], [10.39, 1.12, 6.99], [3.25, 4.45, 2.51], [9.63, 7.5, 4.63]], "O": [[7.28, 9.16, 0.79], [10.5, 5.75, 1.76], [3.39, 6.75, 0.32], [2.95, 7.09, 3.5], [2.24, 8.99, 1.95], [5.96, 0.07, 2.45], [7.85, 4.06, 6.44], [0.18, 5.38, 6.87], [7.51, 8.26, 9.12], [3.62, 3.68, 8.6], [4.61, 8.99, 9.96], [5.94, 6.65, 10.53], [8.43, 6.5, 0.3], [0.06, 7.78, 0.04], [1.37, 0.24, 3.59], [1.08, 2.59, 2.74], [7.78, 3.86, 0.26], [1.38, 9.89, 8.33], [4.98, 5.37, 4.27], [10.26, 9.33, 2.5]], "Si": [[9.49, 0.78, 5.63], [0.3, 2.91, 4.14], [4.41, 10.1, 8.72], [2.89, 2.39, 9.43], [1.26, 1.83, 6.89], [6.69, 10.62, 6.7], [9.51, 5.2, 3.06], [4.95, 3.7, 7.63], [2.75, 0.45, 4.42], [7.94, 7.15, 4.37], [8.88, 2.9, 1.07], [5.32, 6.21, 5.69], [1.03, 10.08, 2.25], [5.67, 1.51, 9.26], [5.21, 1.7, 4.77], [8.42, 8.92, 7.85], [3.38, 5.41, 3.83], [0.92, 4.75, 5.62], [6.4, 1.36, 1.51], [10.38, 8.35, 5.95], [9.06, 1.27, 8.04], [1.06, 2.06, 1.17], [2.65, 7.29, 5.34], [10.06, 6.36, 0.27], [8.25, 2.31, 3.39], [3.52, 8.6, 2.86], [7.04, 2.72, 6.0], [3.8, 2.83, 2.23], [7.39, 6.78, 9.77], [2.18, 9.72, 6.98], [4.68, 7.71, 0.31], [9.3, 9.02, 3.77], [7.16, 5.46, 6.97], [6.52, 9.21, 2.21]], "Y": [[0.14, 9.74, 9.95], [2.05, 5.19, 0.73], [6.55, 4.8, 1.99]]}}, "density": {"method": "The volume that VASP's r²SCAN+rVV10 gave after the learned potential's quench.", "known_error": "It was 4% from the measured density (root mean square) in 45 oxide glasses and dense films.", "g_per_cm3": 3.06}, "thermal_conductivity": {"method": "Calculated by the harmonic theory of Allen and Feldman, in r²SCAN+rVV10 without spin, by our plane-wave PAW DFT code. That relaxed the cell's atoms again at its volume, to 0.003 eV/Å, and found its force constants by perturbation theory, at 500 eV and Γ. They were interpolated to 4×4×4 wavevectors, with the long-ranged forces of the Born charges. A mode's diffusivity sums its couplings to the others by the heat flux, and we gave that sum's delta function a Gaussian's standard deviation of 1.6 meV, which is four spacings of the lower half of the modes. The modes have Bose–Einstein statistics, and the structure is frozen at every temperature. Anharmonicity, the long free paths of sound waves, any electrons' heat and a film's interfaces are left out.", "known_error": "It usually reads low, and it failed its check on films. For about 55 bulk oxide glasses at room temperature, it gave a median 0.8 of the measured value, and 0.65 to 1.1 for eight in ten. About a quarter of those were measured as diffusivities, which we multiplied by our own heat capacities. For 19 oxide and nitride films the median was 0.8 too, but that range was 0.5 to 1.6, and it predicted the changes between one laboratory's films no better than assuming none. In–Zn and In–Ga–Zn oxides read 0.45 to 0.75, and no oxide of Hf or Zr could be checked. Other temperatures are nearly unchecked, and the cold values can be much lower still, as Si₃N₄'s was at 100 K.", "at_300_k_w_per_m_k": 1.12, "along_x_y_and_z_at_300_k_w_per_m_k": [1.09, 1.1, 1.19], "by_temperature_w_per_m_k": {"100 K": 0.434, "150 K": 0.685, "200 K": 0.875, "250 K": 1.02, "300 K": 1.12, "400 K": 1.27, "500 K": 1.36, "600 K": 1.42}}, "dielectric_response": {"method": "Perturbation theory in r²SCAN+rVV10 by our DFT code, on a shifted 2×2×2 mesh, with the ions' part from the harmonic modes at Γ. One soft mode can dominate that part in a cell.", "known_error": "These weren't themselves checked against measurements. In 356 oxide cells both constants were a median 2% above those of a method in VASP, whose static constant erred by about 25% against measured oxides. That one was 1.6 to 1.8 times too high for five of nine films with much La or Zr, and only 0.4 to 0.6 of the four highest measured constants, those of Nb₂O₅, SrTa₂O₆, LaLuO₃ and a bismuth borate.", "electronic_dielectric_constant": 3.58, "static_dielectric_constant": 8.7, "mean_born_charges_e": {"Al": 2.76, "N": -2.35, "O": -2.03, "Si": 3.22, "Y": 3.78}}, "run_times": ["r²SCAN+rVV10 relaxation, perturbation theory with a field and Allen–Feldman sums in our DFT code (102 atoms): 385 s on 16 vCPUs (AMD EPYC)."]}